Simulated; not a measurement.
{"formula": "Hf3CBi", "space_group": "Cmcm", "property": "relaxed structure and formation energy", "method": {"name": "r²SCAN", "program": "dft", "known_error": "On compounds other than oxides and halides in our tests, it missed measured formation enthalpies by 0.06 eV per atom and volumes by 1.6% on average. Its competing phases and elements may have used any of our builds. Put on one zero, their energies agreed within 0.13 meV per atom in nine of ten, but about one magnetic run in fifty ended in another state."}, "notes": ["A learned potential took the relaxation's first steps, and DFT finished it. No distortion of lower symmetry was looked for, except any that an order of spins or orbitals brings, so the crystal may be unstable against one.", "The values with spin–orbit coupling rest on a further run, with no atom moved. All the others leave it out.", "The hull is built from a list of measured and predicted phases of these elements, in the same method. Most of those were relaxed by a learned potential and then loosely by DFT, which in a few left the potential's cell as it was.", "In our tests the cohesive energies of 22 transition metals missed by 0.4 eV per atom on average, and a compound carries its elements' errors in proportion.", "Without spin–orbit coupling, which lowers free atoms of Tl, Pb, Bi and Po, the cohesive energy is too high.", "The states at the Fermi level are averaged over about 0.1 eV.", "A label such as Hf1 counts that element's sites, in the structure's order.", "Our list of phases has no other structure of this formula, so none was compared."], "values": {"formation_energy_eV_per_atom": -0.58, "energy_above_hull_meV_per_atom": 0, "cohesive_energy_eV_per_atom": 6.38, "band_gap_eV": 0.0, "states_at_fermi_level_per_eV_per_atom": 0.41, "unenhanced_sommerfeld_coefficient_mJ_per_K2_per_mol_of_atoms": 0.95, "density_g_per_cm3": 13.35, "volume_Å3_per_atom": 18.81, "magnetic_order": "none", "formation_energy_with_spin_orbit_eV_per_atom": -0.572, "band_gap_with_spin_orbit_eV": 0.0, "states_at_fermi_level_with_spin_orbit_per_eV_per_atom": 0.41, "dimensions_of_bonding": 3, "is_polar": false, "nearest_neighbours_Å": {"Hf–C": 2.27, "Hf–Bi": 2.99}, "neighbours": {"Hf1": "2 C at 2.27 Å (153° apart), 2 Bi at 2.99 Å and 10 Hf (4 at 3.16, 4 at 3.31 and 2 at 3.50 Å)", "Hf2": "2 C at 2.30 Å (99° apart), 10 Hf at 2.99 to 3.78 Å and 3 Bi (2 at 3.01 and 1 at 3.06 Å)", "C": "6 Hf (2 at 2.27 and 4 at 2.30 Å) [CHf₆ octahedron, angles 81 to 99°]", "Bi": "8 Hf (2 at 2.99, 4 at 3.01 and 2 at 3.06 Å) and 2 Bi at 3.50 Å"}, "lowest_mixture_of_other_formulas": [{"formula": "Hf2Bi", "space_group": "C2/m", "share_of_atoms": 0.48, "formation_energy_eV_per_atom": -0.212, "structure_is_from": "the Materials Project"}, {"formula": "Hf6C5", "space_group": "C2/m", "share_of_atoms": 0.44, "formation_energy_eV_per_atom": -1.04, "structure_is_from": "Alexandria"}, {"formula": "HfBi", "space_group": "Cmcm", "share_of_atoms": 0.08, "formation_energy_eV_per_atom": -0.25, "structure_is_from": "the Materials Project"}], "energy_above_that_mixture_meV_per_atom": 0}, "structure": {"cell": {"a": 3.5, "b": 12.155, "c": 8.844}, "sites": [["Hf", "4c", 0, 0.0435, 0.25], ["Hf", "8f", 0, 0.3826, 0.0505], ["C", "4a", 0, 0, 0], ["Bi", "4c", 0, 0.7428, 0.25]], "relaxed_in": "r²SCAN", "before_relaxation": {"source": "a calculated one, made by putting other elements into a structure from the Materials Project or the Crystallography Open Database and relaxing it with the learned potential PET-OMat", "space_group": "Cmcm", "cell": {"a": 3.545, "b": 12.111, "c": 8.923}, "sites": [["Hf", "4c", 0, 0.0392, 0.25], ["Hf", "8f", 0, 0.3826, 0.0495], ["C", "4a", 0, 0, 0], ["Bi", "4c", 0, 0.7419, 0.25]]}}, "notes_on_the_results": {"notes": ["The formation energy is relative to hcp Hf, graphite and rhombohedral Bi.", "No lower state came from starting with parallel spins."]}, "run_times": {"relaxation_and_ground_state": ["r²SCAN single point, 5 runs (10 atoms): from 14 s (160 k-points, light settings) to 29 s (450 k-points) on 4 vCPUs (AMD EPYC), summing to 1.8 min.", "r²SCAN relaxation (10 atoms, 270 k-points, 6 steps): 17 s on 16 vCPUs (AMD EPYC).", "r²SCAN single point with band energies (10 atoms, 288 k-points, bands at 204 k-points): 17 s on 16 vCPUs (AMD EPYC).", "r²SCAN single point with density of states (10 atoms, 108 k-points, 864-point k-mesh for the density of states): 14 s on 16 vCPUs (AMD EPYC).", "r²SCAN+SOC single point with density of states (10 atoms, 108 k-points, 864-point k-mesh for the density of states): 35 s on 16 vCPUs (AMD EPYC).", "Together these used 29 vCPU-minutes."]}}